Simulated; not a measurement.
{"film": "amorphous Zn₂SiO₄", "guest": "Mg", "charge": "+2", "method": "Plane-wave PAW DFT in our DFT code, at Γ, in fixed periodic cells with one added atom of the guest. Many starts were proposed by a learned potential, and r²SCAN found every structure here, with a cutoff of 330 eV, coarse grids and a held total spin. Energies are single points at those structures, with a free spin and the program's search for lower electronic states, in r²SCAN, r²SCAN+rVV10 and PBEsol at 570 eV, and in HSE06 and DD-PBE0 at 510 eV. (The cutoffs are smooth, and the program's warnings quote their upper ends, 10% higher.) Another method may prefer another site, spin or path than r²SCAN's. DD-PBE0 is PBE0 with 1/ε∞ of exact exchange, here 0.32. A full shell with a wide gap was tested for a magnetic state only in r²SCAN. There is no spin–orbit coupling, and no thermal or zero-point term. A cell's highest filled and lowest empty Kohn–Sham levels are given where they lie at the guest, shifted for its images, which can put them outside the gap.", "cells": "The film is modelled by 5 periodic cells, with no surface, which were chosen from 8 for a low energy and a wide gap. They were quenched from the melt, with springs to keep hot anions from pairing: 5 by the learned potential NEP89, under 1 GPa, at a median of about 8 K/ps. The learned potential PET-MAD-S 1.6 then annealed each briefly and kept whichever of 320 or more local disturbances lowered it, and r²SCAN+rVV10 relaxed it to zero stress. This record uses 2 of them.", "check_against_measurements": "This film and charge haven't been checked. In the method's main check, which it missed, singly charged ions' barriers in SiO₂ and As₂Se₃ were about a quarter too low. Six looser comparisons were from 56% too low to 31% too high, and four disputed or doubtful measurements were missed by factors of 2 to 9.", "known_errors": "Cells' barriers scatter by a median 21% of their mean. A missed chain leaves a barrier too high, and a missed site too low. Searched twice as hard from another seed, 11 barriers under 2.8 eV moved by a mean of 7% (37% at worst). Higher ones are usually too high: 11 moved by a mean of 12% (39% at worst), mostly downwards. The RPA, at r²SCAN's structures, differed from 113 full shells' barriers by a mean of 4%, and VASP's r²SCAN from 14 barriers by 1%. In cells four times as large, 9 barriers at charge +1 moved by a mean of 1.4%, and 3 other saddles weren't found again. Real films have rarer and deeper traps, and other defects, than a few small cells do.", "film_alone": {"atoms_in_a_cell": {"O": 64, "Si": 16, "Zn": 32}, "density_g_per_cm3": 4.56, "r²SCAN_permittivity_at_Γ_as_a_median_of_three_cells": {"static": 9.92, "optical": 3.15}, "gap_at_Γ_eV": {"r²SCAN": 2.85, "r²SCAN+rVV10": 2.79, "PBEsol": 2.27, "HSE06": 4.15, "DD-PBE0": 5.62}}, "definitions": "A cell's barrier is the highest top on the lowest chain of hops found that takes the guest from its lowest site to a site at least 10 Å away, and counts from the lowest site. The search, in r²SCAN, pulled the guest from the low sites in many directions, ran elastic bands between some of them, converged the saddles that mattered, and relaxed to both sides of each. The other methods were run only at the first site and r²SCAN's one or two highest tops, so they can miss their own highest. It's that atom's own barrier, with no field and no other defect. The charge is the whole cell's, and the barrier has no correction for its images. The film's strain energy is that of its atoms as they stand, with the guest taken away, over the untouched film. Its lasting change compares the last site with the first, each emptied and relaxed. Two of the film's atoms count as bonded up to 0.33 Å over their covalent radii's sum, unless both are Si, Ge, B or P and they share two or more N, O or C neighbours. A bond is listed as broken or made only if their distance also changes by over 0.5 Å, and a metal's contacts with metals, Si or Ge aren't listed.", "this_charge's_mean_energy_over_the_stablest_at_mid-gap_eV": {"r²SCAN": 0.0, "HSE06": 0.0}, "methods_spread_percent_of_r²SCAN's": 11, "methods_agree_on_the_cells'_order": true, "by_cell": {"cell 1": {"search": "4 paths that a learned potential proposed, 315 pulls and 12 bands met 165 sites and 38 converged saddles, in 11,904 force calls, of which the last 4,003 gained little or nothing.", "r²SCAN": {"lowest_site": {"film's_bonds_changed": {"broken": {"Zn–O": 7}, "made": {"Zn–O": 3}}, "neighbours_Å": "O 2.00, O 2.06, O 2.07, O 2.08, O 2.08", "guest's_Bader_charge_e": 1.77, "cell's_moment_μB": 0, "film's_strain_energy_eV": 3.6, "atoms_within_3.6_Å_of_the_guest_xyz": "O -0.08 1.92 -0.53; O 1.62 -0.33 1.22; O -0.74 -1.82 0.67; O -0.21 -0.78 -1.91; O -1.77 0.37 1.02; Si -1.97 -1.14 1.53; O 2.73 0.16 -1.64; Zn 1.26 -0.14 -2.95; Si -0.43 2.56 -1.99; Zn 2.23 -2.19 1.04; Si 2.46 0.77 2.06; Si -1.60 -1.05 -2.72; Zn 1.10 3.13 0.47; O 1.58 2.12 2.07; Zn -0.46 -3.37 -0.26; O -2.89 -0.48 -1.88; Zn -2.43 1.99 1.64"}, "highest_top": {"distance_from_the_lowest_site_Å": 6.1, "film's_bonds_changed_since_then": {"broken": {"Zn–O": 9}, "made": {"Zn–O": 11}}, "neighbours_Å": "O 1.89, O 1.92, O 1.96, O 2.34", "guest's_Bader_charge_e": 1.76, "cell's_moment_μB": 0, "film's_strain_energy_eV": 3.88, "atoms_within_3.6_Å_of_the_guest_xyz": "O 1.12 -0.55 1.42; O -0.32 1.54 -1.10; O -1.42 -1.29 -0.41; O 1.81 0.24 -1.46; Si 1.27 1.79 -1.46; Zn -0.56 -1.60 2.13; O -1.34 0.11 2.48; Zn -1.37 -1.00 -2.34; Zn 0.22 1.14 2.95; O -0.37 2.63 1.77; O 2.05 2.60 -0.30; Si 2.48 -0.22 2.26; Si -2.93 -1.70 0.07; Zn 3.41 -0.52 -0.61; Zn -1.89 2.05 -2.19; O 0.15 -3.24 1.48"}, "hops": [{"top_eV": 1.98, "neighbours_at_the_top_Å": "O 1.90, O 1.94, O 2.01, O 2.07", "next_site_eV": 0.91, "neighbours_there_Å": "O 1.91, O 2.01, O 2.01, O 2.03, O 2.18", "guest_moves_Å": 3.8, "film's_largest_move_Å": 2.5, "lesser_sites_passed": 6}, {"top_eV": 1.7, "top_is": "the highest point of a pull or a band, as no saddle converged", "neighbours_at_the_top_Å": "O 1.95, O 1.96, O 1.99, O 2.27, O 2.62", "next_site_eV": 0.82, "neighbours_there_Å": "O 1.93, O 1.97, O 2.00, O 2.04, O 2.22", "guest_moves_Å": 0.1, "film's_largest_move_Å": 0.8}, {"top_eV": 2.03, "neighbours_at_the_top_Å": "O 1.89, O 1.92, O 1.96, O 2.34", "next_site_eV": 0.52, "neighbours_there_Å": "O 1.91, O 1.96, O 1.97, O 2.02", "guest_moves_Å": 5.0, "film's_largest_move_Å": 2.5, "lesser_sites_passed": 6}, {"top_eV": 1.4, "neighbours_at_the_top_Å": "O 1.93, O 2.04, O 2.08, O 2.15, O 2.41", "next_site_eV": 0.72, "neighbours_there_Å": "O 2.01, O 2.02, O 2.03, O 2.11, O 2.19, O 2.66", "guest_moves_Å": 2.7, "film's_largest_move_Å": 2.2}, {"top_eV": 0.94, "neighbours_at_the_top_Å": "O 1.97, O 2.01, O 2.04, O 2.15, O 2.32", "next_site_eV": 0.42, "neighbours_there_Å": "O 1.96, O 2.05, O 2.08, O 2.18, O 2.24, O 2.58", "guest_moves_Å": 2.2, "film's_largest_move_Å": 2.4, "lesser_sites_passed": 2}, {"top_eV": 1.38, "top_is": "a site with next to no barrier beside it", "neighbours_at_the_top_Å": "O 1.91, O 1.99, O 2.01, O 2.05, O 2.44", "next_site_eV": 1.38, "neighbours_there_Å": "O 1.91, O 1.99, O 2.01, O 2.05, O 2.44", "guest_moves_Å": 2.1, "film's_largest_move_Å": 2.3, "lesser_sites_passed": 1}], "film's_bonds_changed_at_the_end": {"broken": {"Zn–O": 10}, "made": {"Zn–O": 13}}, "lasting_change_in_the_film_eV": -0.33}}, "cell 2": {"search": "10 paths that a learned potential proposed, 669 pulls and 40 bands met 341 sites and 89 converged saddles, in 31,897 force calls, of which the last 4,964 gained little or nothing. It had gone on from a lower site that was found after it first ended.", "r²SCAN": {"lowest_site": {"film's_bonds_changed": {"broken": {"Zn–O": 40}, "made": {"Zn–O": 36}}, "neighbours_Å": "O 1.97, O 2.00, O 2.00, O 2.22, O 2.65", "guest's_Bader_charge_e": 1.77, "cell's_moment_μB": 0, "film's_strain_energy_eV": 2.51, "atoms_within_3.6_Å_of_the_guest_xyz": "O 0.50 -1.77 -0.69; O 1.13 1.34 0.96; O -0.38 1.23 -1.53; O -2.18 -0.38 -0.11; O -1.13 -1.17 2.09; Si -2.25 -0.10 1.49; O 1.81 -0.94 1.80; O -1.84 1.42 1.84; Zn -1.77 0.11 -2.39; Si 2.30 0.64 1.87; Zn 1.99 -2.36 0.40; Si 0.12 -2.22 -2.21; Si -0.87 2.79 -1.34; O -1.54 -1.92 -2.36; Zn 0.52 -1.47 3.12; Zn 0.79 3.16 1.31; O 0.97 -1.21 -3.19"}, "highest_top": {"distance_from_the_lowest_site_Å": 9.0, "film's_bonds_changed_since_then": {"broken": {"Zn–O": 19}, "made": {"Zn–O": 15}}, "neighbours_Å": "O 1.89, O 1.91, O 2.09, O 2.12", "guest's_Bader_charge_e": 1.76, "cell's_moment_μB": 0, "film's_strain_energy_eV": 3.54, "atoms_within_3.6_Å_of_the_guest_xyz": "O -0.81 -0.81 1.50; O 1.79 -0.67 -0.07; O 0.15 -0.14 -2.08; O -1.59 1.17 -0.78; Si -0.53 1.39 -2.01; O 0.54 2.42 -1.28; O -1.51 -2.28 -0.58; Si -1.52 -2.20 1.05; Zn 1.93 -1.17 -2.03; Zn 0.26 -0.51 3.06; Si 2.62 -1.35 1.16; O 0.07 2.25 2.34; Zn -1.09 -1.72 -2.59; Zn -1.67 2.38 1.77; O 2.18 -0.70 2.60"}, "hops": [{"top_eV": 1.17, "neighbours_at_the_top_Å": "O 1.84, O 1.93, O 2.04, O 2.17, O 2.66", "next_site_eV": 0.68, "neighbours_there_Å": "O 1.86, O 1.95, O 1.97, O 2.12, O 2.57", "guest_moves_Å": 2.6, "film's_largest_move_Å": 1.5, "lesser_sites_passed": 1}, {"top_eV": 0.91, "neighbours_at_the_top_Å": "O 1.85, O 1.89, O 1.93, O 2.55", "next_site_eV": 0.7, "neighbours_there_Å": "O 1.94, O 2.01, O 2.01, O 2.20, O 2.36, O 2.44", "guest_moves_Å": 1.5, "film's_largest_move_Å": 0.5}, {"top_eV": 1.81, "neighbours_at_the_top_Å": "O 1.91, O 1.92, O 1.95, O 2.49", "next_site_eV": 0.4, "neighbours_there_Å": "O 1.96, O 1.96, O 2.05, O 2.08, O 2.52", "guest_moves_Å": 2.2, "film's_largest_move_Å": 1.8, "lesser_sites_passed": 1}, {"top_eV": 1.02, "neighbours_at_the_top_Å": "O 2.00, O 2.01, O 2.02, O 2.12, O 2.34", "next_site_eV": 0.18, "neighbours_there_Å": "O 1.95, O 1.98, O 2.04, O 2.23, O 2.37", "guest_moves_Å": 0.2, "film's_largest_move_Å": 3.0, "lesser_sites_passed": 1}, {"top_eV": 1.57, "neighbours_at_the_top_Å": "O 1.97, O 1.99, O 1.99, O 2.09, Zn 2.71", "next_site_eV": 1.06, "neighbours_there_Å": "O 2.00, O 2.01, O 2.06, O 2.16, O 2.58", "guest_moves_Å": 2.9, "film's_largest_move_Å": 2.4, "lesser_sites_passed": 3}, {"top_eV": 2.0, "neighbours_at_the_top_Å": "O 1.89, O 1.91, O 2.09, O 2.12", "next_site_eV": 1.1, "neighbours_there_Å": "O 1.95, O 2.02, O 2.02, O 2.09, O 2.11", "guest_moves_Å": 3.1, "film's_largest_move_Å": 1.7, "lesser_sites_passed": 4}], "film's_bonds_changed_at_the_end": {"broken": {"Zn–O": 17}, "made": {"Zn–O": 13}}, "lasting_change_in_the_film_eV": 0.29}}}, "doubts": ["Some of these results are doubtful; see the notes after them."], "notes_on_the_results": {"doubts": ["In cell 2 the guest leaves the film damaged, so a lower way probably exists, which may be a collective one."]}, "run_times": ["further relaxations at one charge, in r²SCAN at the searches' cutoff, in our DFT code, 2 runs (113 atoms): 1,910 to 2,244 s each on 8 vCPUs (Intel Xeon).", "a stretch of the search for hops, in r²SCAN at the searches' cutoff, in our DFT code, 5 runs (113 atoms): 5,100 to 8,795 s each on 16 vCPUs (AMD EPYC, Intel Xeon).", "searches for saddles and their ends with a learned potential, and not DFT, 4 runs (113 atoms): 316 to 783 s each on one shared H100.", "saddles from proposed paths, in r²SCAN at the searches' cutoff, in our DFT code (113 atoms): 2,124 s on 8 vCPUs (AMD EPYC).", "single points in r²SCAN, with the search for lower states, in our DFT code, 9 runs (112 to 113 atoms): 126 to 582 s each on 8 vCPUs (AMD EPYC 9755, Intel Xeon).", "single points in r²SCAN, then r²SCAN+rVV10, then PBEsol, with the search for lower states, in our DFT code, 6 runs (113 atoms): 78 to 205 s each on 8 vCPUs (AMD EPYC 9755, Intel Xeon).", "single points in HSE06, then DD-PBE0, with the search for lower states, in our DFT code, 6 runs (113 atoms): 15 to 26 s each on one H100.", "relaxations of the film with the guest taken out, in r²SCAN at the searches' cutoff, in our DFT code, 3 runs (112 atoms): 481 to 610 s each on 4 vCPUs (AMD EPYC 9755, Intel Xeon).", "a stretch of the search for hops, in r²SCAN at the searches' cutoff, in our DFT code, 3 runs (113 atoms): 325 to 1,406 s each on one H100.", "saddles from proposed paths, in r²SCAN at the searches' cutoff, in our DFT code (113 atoms): 155 s on one H100.", "bands that could complete a lower chain, in r²SCAN at the searches' cutoff, in our DFT code, 2 runs (113 atoms): 27 to 31 s each on one H100."]}